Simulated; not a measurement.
{"formula": "K6U5V2O23", "space_group": "P2_1/c", "property": "refractive index and optical absorption", "method": {"name": "r²SCAN with spin–orbit coupling, by independent particles, with the shift that would give HSE06's gap without the coupling, and without excitons, local fields or phonons", "program": "dft", "known_error": "In our tests it missed 15 measured gaps of compounds of Tl, Pb or Bi by 0.4 eV on average, mostly too low, and eight refractive indices were 4% too high."}, "notes": ["Each transition is smeared by 0.1 eV, which limits how well an onset is placed.", "The onsets share the error of HSE06's gap.", "The remaining notes are on the crystal's structure and ground state.", "Where empty 5f levels set the gap, that in r²SCAN can be far narrower than a hybrid functional's, and we haven't tested it against measurement.", "With spin–orbit coupling a gap in r²SCAN is usually too narrow, so it needn't be nearer the real one than the gap without."], "caution": "Some of these results are doubtful; see the notes after them.", "structure": {"cell": {"a": 6.925, "b": 24.892, "c": 7.17, "beta": 99.08}, "sites": [["K", "4e", 0.2844, 0.2035, 0.7264], ["K", "4e", 0.3678, 0.1134, 0.2304], ["K", "4e", 0.454, 0.0386, 0.7342], ["U", "2a", 0, 0, 0], ["U", "4e", 0.0923, 0.5816, 0.0147], ["U", "4e", 0.1555, 0.6425, 0.5293], ["V", "4e", 0.2865, 0.7032, 0.0468], ["O", "2c", 0, 0, 0.5], ["O", "4e", 0.0618, 0.5712, 0.3266], ["O", "4e", 0.0978, 0.5679, 0.7], ["O", "4e", 0.103, 0.1608, 0.9982], ["O", "4e", 0.1617, 0.1071, 0.5348], ["O", "4e", 0.191, 0.7342, 0.5386], ["O", "4e", 0.1898, 0.664, 0.8522], ["O", "4e", 0.21, 0.6623, 0.218], ["O", "4e", 0.2595, 0.0215, 0.0258], ["O", "4e", 0.351, 0.5592, 0.0611], ["O", "4e", 0.4196, 0.6285, 0.5698], ["O", "4e", 0.4712, 0.2069, 0.4245]], "relaxed_in": "r²SCAN", "starting_structure": "a measured one from the Crystallography Open Database"}, "values": {"refractive_index_at_long_wavelengths": 1.88, "electronic_permittivity": 3.55, "refractive_index_at_589_nm": 1.94, "refractive_index_at_589_nm_by_polarisation": {"at 3° from c": 1.89, "nearly perpendicular to the bc plane": 1.95, "along b": 1.98}, "birefringence_at_long_wavelengths": 0.082, "birefringence_at_589_nm": 0.087, "abbe_number": 22, "onset_of_direct_absorption_at_1_per_μm_eV": 3.52, "onset_above_band_gap_eV": 0.1, "onset_of_direct_absorption_at_10_per_μm_eV": 4.19, "direct_absorption_at_589_nm_per_μm": 0, "efficiency_of_an_ideal_solar_cell_0.5_μm_thick_by_direct_absorption_percent": 1.2}, "ground_state": {"method": "r²SCAN", "program": "dft", "energy_above_hull_meV_per_atom": 0, "magnetic_order": "none"}, "notes_on_the_results": {"notes": ["Every transition is moved up by 1.66 eV, which without the coupling would make the least direct gap 3.79 eV, as in HSE06. The coupling narrows r²SCAN's least direct gap by 0.36 eV, to 1.77 eV, which the shift makes 3.43 eV. It narrows r²SCAN's band gap by 0.36 eV, and the same change turns the 3.78 eV in HSE06 into 3.42 eV.", "Some polarisation reaches 1 per μm at 3.46 eV, and at 4.14 eV all of them do, a spread of 0.68 eV. The first polarisation lies along b and the last perpendicular to the bc plane, 90° apart.", "Up to 10 eV, the mean ε₂, smoothed by 0.1 eV, has a peak of 2.9 at 9.0 eV.", "Without the coupling, by the same functional and shift, absorption would reach 1 per μm at 3.83 eV, which is 0.05 eV above its band gap of 3.78 eV; the spread between polarisations would be 0.65 eV; the index at 589 nm would be 1.94; the Abbe number would be 23.0; a film's efficiency would be 0.2%.", "With an empty 5f shell, the real absorption can begin far under HSE06's gap. UO₃'s begins about 1 eV under it (Wei et al., Chem. Sci. 16, 6744, 2025), and uranyl salts absorb from 2.5 eV (Skrodzki et al., Sci. Rep. 8, 11629, 2018), though our HSE06 gives UO₂F₂ a gap of 5.0 eV. r²SCAN misplaces the f levels of uranium, so the transitions from or to them are unreliable.", "A uranyl group also absorbs light from about 2.5 eV (Skrodzki et al., 2018, Sci. Rep. 8, 11629), by an excitation within the group, which a band gap leaves out.", "The remaining notes are on the crystal's structure and ground state.", "The ground state's band edges weren't searched for again with spin–orbit coupling, so its gap with that may be too wide."]}, "run_times": {"this_property": ["r²SCAN single point (72 atoms, 12 k-points): 23 s on 16 vCPUs (AMD EPYC).", "HSE06 single point with band energies (72 atoms, 6 k-points, bands at 6 k-points): 19 min on 32 vCPUs (Intel Xeon).", "r²SCAN+SOC single point with band energies (72 atoms, 12 k-points, with a search for the band edges over many further k-points): 4.4 min on 16 vCPUs (Intel Xeon).", "r²SCAN+SOC single point with independent-particle optics (72 atoms, 12 k-points, 96-point k-mesh for the optics, 768 empty bands): 5.7 h on 32 vCPUs (Intel Xeon).", "r²SCAN single point with independent-particle optics, 2 runs (72 atoms, 672 bands): 5.1 min (16 k-points, k·p interpolation between the k-points) and 7.6 min (12 k-points, 96-point k-mesh for the optics) on 16 vCPUs (Intel Xeon).", "Together these used 196 vCPU-hours."]}}